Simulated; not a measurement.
{"formula": "ScGa7N8", "space_group": "Cm", "property": "effective masses", "method": {"name": "r²SCAN without spin–orbit coupling or phonons, as the bare bands' conductivity masses, averaged over each edge's carriers at 300 K", "program": "The DFT code and BoltzTraP2 26.3.1", "known_error": "In our tests against HSE06 with spin–orbit coupling, r²SCAN's mean masses were 8% off for the electrons of 12 semiconductors and 13% off for the holes of nine, which were mostly too light."}, "notes": ["A carrier's mass is the harmonic mean over directions.", "The distance to the next band is the least at one k-point, among the states within 0.1 eV of the edge.", "The calculated cell is nearly 4 copies of a smaller one. That folds the bands, so the next band can be the same one, brought from another wavevector.", "The remaining notes are on the crystal's structure and ground state.", "The gap in r²SCAN is typically 20 to 30% too narrow, by our tests."], "values": {"electron_mass_mₑ": 0.21, "electron_masses_by_direction_mₑ": {"at 18° from a": 0.21, "along b": 0.21, "at 18° from the normal to the ab plane": 0.22}, "electron_density_of_states_mass_mₑ": 0.21, "effective_density_of_conduction_states_at_300_K_per_cm3": 2.4e+18, "distance_to_the_next_conduction_band_eV": 1.94, "hole_mass_mₑ": 1.8, "hole_masses_by_direction_mₑ": {"at 3° from a": 1.4, "along b": 2.0, "at 3° from the normal to the ab plane": 2.2}, "hole_density_of_states_mass_mₑ": 2.8, "effective_density_of_valence_states_at_300_K_per_cm3": 1.2e+20, "distance_to_the_next_valence_band_eV": 0.0}, "structure": {"cell": {"a": 10.434, "b": 6.445, "c": 7.64, "beta": 133}, "sites": [["Sc", "2a", 0, 0, 0], ["Ga", "2a", 0.0884, 0, 0.6671], ["Ga", "2a", 0.504, 0, 0.0043], ["Ga", "2a", 0.5812, 0, 0.6645], ["Ga", "4b", 0.2518, 0.2526, 0.5012], ["Ga", "4b", 0.338, 0.248, 0.1709], ["N", "2a", 0.1984, 0, 0.9997], ["N", "2a", 0.2771, 0, 0.6679], ["N", "2a", 0.6937, 0, 0.0023], ["N", "2a", 0.7623, 0, 0.6538], ["N", "4b", 0.027, 0.2599, 0.1763], ["N", "4b", 0.4406, 0.2518, 0.5021]], "relaxed_in": "r²SCAN", "starting_structure": "an ordered model of a disordered alloy, made by putting other elements into a structure from the Materials Project or the Crystallography Open Database and relaxing it with the learned potential PET-OMat"}, "ground_state": {"method": "r²SCAN", "program": "dft", "energy_above_hull_meV_per_atom": 71, "magnetic_order": "none"}, "run_times": {"this_property": ["r²SCAN single point with band energies, 5 runs (16 atoms, 45 k-points): from 11 s (bands at 88 k-points) to 23 s (bands at 320 k-points) on 16 vCPUs (AMD EPYC), summing to 92 s.", "BoltzTraP2, band interpolation and Boltzmann transport (16 atoms, 4 bands, 616 irreducible k-points): 10 s on 4 vCPUs (AMD EPYC).", "Together these used 25 vCPU-minutes."]}}